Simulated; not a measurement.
{"formula": "K2LiTiBr6", "space_group": "P2_1/c", "property": "a calculation that gave no result", "of": {"calculation": "magnetocrystalline anisotropy", "settings": {"functional": "r2SCAN", "self-consistent": false}}, "method": {"name": "magnetocrystalline anisotropy, for the crystal as relaxed in r²SCAN+U+rVV10 (U = 1.4 eV on Ti)", "program": "dft"}, "notes": ["The remaining notes are on the crystal's structure and ground state.", "In our tests on five chlorides and bromides, the gap in r²SCAN with a U was up to 1.5 eV too narrow.", "r²SCAN+U+rVV10 can choose the wrong magnetic order, or give one to a crystal that really has none.", "A U can give moments to a compound with one d electron that really has none, as it does the metal SrVO₃, and VO₂, whose ions really pair."], "caution": "The crystal's structure or ground state is in some doubt; see the notes after the results.", "structure": {"cell": {"a": 7.21, "b": 7.491, "c": 12.652, "beta": 124.82}, "sites": [["K", "4e", 0.2277, 0.069, 0.7517], ["Li", "2a", 0, 0, 0], ["Ti", "2d", 0.5, 0, 0.5], ["Br", "4e", 0.1681, 0.1938, 0.4623], ["Br", "4e", 0.2697, 0.7077, 0.4645], ["Br", "4e", 0.3337, 0.0042, 0.2572]], "relaxed_in": "r²SCAN+U+rVV10 (U = 1.4 eV on Ti)", "starting_structure": "a calculated one from the Alexandria database"}, "ground_state": {"method": "r²SCAN+U+rVV10", "program": "dft", "energy_above_hull_meV_per_atom": 0, "magnetic_order": "ferromagnetic", "kind_of_order_is_decided_in_this_method": false}, "notes_on_the_results": {"notes": ["The anisotropy is not settled, since second variation couldn't be solved, and self-consistent runs alone aren't made for an order of so low a symmetry. The finest k-mesh has 36 points, with a smearing of 0.05 eV.", "The remaining notes are on the crystal's structure and ground state.", "The magnetic order is undecided, since the lowest states are too close to rank with confidence. The spins lie 7.2 Å or more apart and hardly couple, so they would be paramagnetic at all but the lowest temperatures.", "The gap depends on the order: in r²SCAN+U+rVV10 and on the same k-points, another state, with opposed spins and no net moment, has a gap that is 0.07 eV wider."]}, "run_times": {"this_calculation": ["r²SCAN single point with force-theorem magnetic anisotropy, stopped by an error (20 atoms, 24 k-points, spin-polarised): 1.9 min on 16 vCPUs (Intel Xeon).", "r²SCAN single point, 2 runs (20 atoms, spin-polarised): 47 s (36 k-points) and 49 s (24 k-points) on 16 vCPUs (Intel Xeon).", "pymatgen, Ewald sums of magnetic dipoles: 2 s on 4 vCPUs (AMD EPYC).", "Together these used 57 vCPU-minutes."]}}